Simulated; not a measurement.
{"formula": "La2RuRhP2O2", "space_group": "P-4m2", "property": "optical response and colour of a metal", "method": {"name": "r²SCAN", "program": "dft", "known_error": "In our tests on 21 metals, its reflectance near 633 nm missed the measured one by 4 percentage points in the median, but by 19 to 28 in copper, TiN and AuAl₂, and in an earlier test by 38 in VN."}, "notes": ["The spectrum is that of independent particles, without local fields or spin–orbit coupling. The free electrons' damping isn't calculated, but taken as 0.1 eV. The transitions between bands are smeared by 0.1 eV, and their lifetimes, which would smooth peaks and dips, are left out.", "A reflectance is a flat surface's at normal incidence, and the colour is that of its mirror reflection in daylight. They and ε are means over polarisations. The film is free-standing and has that mean ε, and the sunlight is AM1.5G. The sphere is far smaller than the wavelength, and a value for a range is a mean over photon energy. The dip is the lowest clear local minimum from 390 to 750 nm, and its place is only rough.", "r²SCAN misplaces the f levels of La, so the transitions from or to them are unreliable.", "The lowest plasmon is taken as the first energy at which ε₁ rises through zero with an ε₂ under 2, or under 5 if that zero is sharp. The strongest peak of energy loss can lie far higher."], "structure": {"cell": {"a": 4.015, "c": 8.612}, "sites": [["La", "2g", 0, 0.5, 0.3553], ["Ru", "1a", 0, 0, 0], ["Rh", "1b", 0.5, 0.5, 0], ["P", "2g", 0, 0.5, 0.8608], ["O", "1c", 0.5, 0.5, 0.5], ["O", "1d", 0, 0, 0.5]], "relaxed_in": "r²SCAN", "starting_structure": "a calculated one from the Open Quantum Materials Database"}, "values": {"unscreened_plasma_energy_of_free_electrons_eV": 2.78, "least_unscreened_plasma_energy_over_polarisations_eV": 0.3, "polarisation_of_plasmon_and_onset": "across c", "lowest_plasmon_eV": 0.78, "interband_onset_eV": null, "width_of_clear_window_above_plasmon_eV": 0.0, "reflectance_percent": {"450 nm": 34, "550 nm": 39, "633 nm": 39, "650 nm": 39}, "permittivity_at_633_nm": {"ε1": 10, "ε2": 12}, "dip_in_reflectance": {"wavelength_nm": 450, "reflectance_percent": 34}, "interband_ε2": {"0.5 eV": 0.01, "0.75 eV": 0.61, "1 eV": 4.8, "1.25 eV": 6.5, "1.5 eV": 5.7, "2 eV": 12, "3 eV": 10, "5 eV": 4.8}, "colour_CIELAB": {"L*": 69, "a*": -3, "b*": 5, "C*": 6}, "sunlight_absorbed_by_an_opaque_piece_percent": 63, "daylight_through_a_10_nm_film_percent": 35, "width_of_hyperbolic_range_eV": 0.42, "absorption_of_a_small_sphere_in_water_um2_per_um3": {"400 to 700 nm": 13, "700 to 1350 nm": 3.9}, "mean_interband_ε2_from_800_to_2500_nm": 3.7}, "ground_state": {"method": "r²SCAN", "program": "dft", "energy_above_hull_meV_per_atom": 0, "magnetic_order": "none"}, "notes_on_the_results": {"notes": ["The free electrons' plasma energy is 2.78 eV (3.4 across c and 0.3 along c). The plasmon is given for light polarised across c, where the crystal conducts best. With the transitions between bands, the lowest plasmon lies at 0.78 eV, where that polarisation's ε₁ rises through zero and ε₂, with the free electrons' part, is 3.7. With such a loss a zero counts only if its width is under a fifth of its energy, and this one's width is 0.12 eV, which depends on the assumed damping. By axis, the lowest plasmons are: 0.78 eV across c and none under 8 eV (a zero at 7.07 eV is too damped) along c.", "Up to 8 eV, the mean ε₂ of the transitions between bands has local peaks of 12 at 2.4 eV and 6.5 at 5.6 eV. For light polarised across c, the ε₂ of the transitions between bands is already over 1 at 0.3 eV, the lowest energy that is looked at, so no onset is given. But it falls under 1 higher up. Counting only energies below 5 eV, it stays there longest from 0.36 eV, and that stretch ends at 0.76 eV. It is over 1 at the plasmon, so no clear window, in which it would stay under 1, opens there.", "At 633 nm, depending on the polarisation, it reflects 42% across c and 34% along c, a contrast of 8 points.", "Between 0.5 and 5 eV, a small sphere of it in water absorbs with its most prominent peak at 0.73 eV, where its cross-section for each volume is 14 μm² per μm³ and ε is −3.2 + 3.6i for the polarisation that absorbs most. By 5 eV that cross-section has risen further, to 35. The sphere's plasmon needs ε₁ near −3.5 and a small ε₂.", "From 0.3 eV, the lowest energy that is looked at, to 0.72 eV the crystal is hyperbolic: ε₁ is negative for one polarisation and positive for another, and in both larger in size than ε₂. The loss matters least at 0.48 eV, where ε is −33 + 10i across c and 9.2 + 0.08i along c. Its upper end is set by the negative ε₁, and just beyond it ε is −3.2 + 3.6i across c."]}, "run_times": {"this_property": ["r²SCAN single point with independent-particle optics (8 atoms, 432 k-points, 116 bands, k·p interpolation between the k-points): 70 s on 4 vCPUs (AMD EPYC)."]}}